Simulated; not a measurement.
{"formula": "Rb3PuV2O8", "space_group": "P-3m1", "property": "effective masses", "method": {"name": "r²SCAN without spin–orbit coupling or phonons, as the bare bands' conductivity masses, averaged over each edge's carriers at 300 K", "program": "The DFT code and BoltzTraP2 26.3.1"}, "notes": ["A carrier's mass is the harmonic mean over directions.", "The distance to the next band is the least at one k-point, among the states within 0.1 eV of the edge.", "The masses are averaged over magnetic domains.", "A density-of-states mass is that of one band with both spins which would hold as many carriers.", "The moments are held in their order, which a real crystal may have lost at 300 K. Another order, even of nearly the same energy, can halve or double a heavy mass.", "Values are capped at 50 mₑ. A heavier mass is only rough, and the interpolation's noise can make it far too light.", "In reality an actinide's 5f bands are much changed by spin–orbit coupling and by correlation, which are left out, so the figures for any edge that is made of them are only a rough guide.", "The remaining notes are on the crystal's structure and ground state.", "A partly filled 5f shell has several states in r²SCAN, and a calculation can end in one that is up to 0.1 eV per atom above the lowest, with another gap and another ranking of the magnetic orders.", "r²SCAN puts the filled 5f levels of plutonium too high and the empty ones too low, so the real gap may be much wider than r²SCAN's, as it was by 1.5 to 2 eV in our tests of three dioxides.", "The ground state's two gaps alone don't show whether spin–orbit coupling has inverted the bands.", "With spin–orbit coupling a gap in r²SCAN is usually too narrow, unless the bands are inverted, so it needn't be nearer the real one than the gap without.", "r²SCAN can choose the wrong magnetic order, or give one to a crystal that really has none."], "caution": "Some of these results are doubtful; see the notes after them.", "values": {"electron_mass_mₑ": 3.8, "electron_masses_by_direction_mₑ": {"in the ab plane": 2.9, "along c": 9.9}, "electron_density_of_states_mass_mₑ": 3.3, "effective_density_of_conduction_states_at_300_K_per_cm3": 1.5e+20, "conduction_bottom_at": "Γ", "distance_to_the_next_conduction_band_of_its_spin_eV": 0.0, "distance_to_the_conduction_bottom_of_the_other_spin_eV": 0.25, "hole_mass_mₑ": "over 50", "hole_masses_by_direction_mₑ": {"in the ab plane": "over 50", "along c": "over 50"}, "hole_density_of_states_mass_mₑ": 22, "effective_density_of_valence_states_at_300_K_per_cm3": 2.6e+21, "valence_top_at": "L", "distance_to_the_next_valence_band_of_its_spin_eV": 0.02, "distance_to_the_valence_top_of_the_other_spin_eV": 2.96}, "structure": {"cell": {"a": 6.054, "c": 7.922}, "sites": [["Rb", "1a", 0, 0, 0], ["Rb", "2d", "1/3", "2/3", 0.3033], ["Pu", "1b", 0, 0, 0.5], ["V", "2d", "1/3", "2/3", 0.7524], ["O", "2d", "1/3", "2/3", 0.9604], ["O", "6i", 0.1772, 0.8228, 0.6768]], "relaxed_in": "r²SCAN", "starting_structure": "a calculated one from the Alexandria database"}, "ground_state": {"method": "r²SCAN", "program": "dft", "energy_above_hull_meV_per_atom": 7, "magnetic_order": "ferromagnetic", "kind_of_order_is_decided_in_this_method": false}, "notes_on_the_results": {"notes": ["Holes, whose edge lies at L: 120 mₑ in the ab plane and 1900 along c, with a harmonic mean of 180. Their density-of-states mass, that of one band with both spins which would hold as many carriers as all their valleys do, is 22.2 mₑ. At the edge's own wavevector, the next band of its spin lies 0.16 eV lower. Among the states within 0.1 eV of the edge, that vertical distance falls to about 0.02 eV. The other spin's edge lies about 2.96 eV lower.", "HSE06 puts the valence top at M, so the holes' masses may differ from these.", "The gap of these bands, 0.84 eV, is well under HSE06's, 2.37, so their edges may be other states than the real ones, or have other shapes.", "The remaining notes are on the crystal's structure and ground state.", "The ground state's moments on plutonium are the spins alone, without the orbital moments that spin–orbit coupling brings. The real moments on plutonium, and their order, may be quite different, or they may vanish.", "The magnetic order is undecided, since an order that lay near or below parallel spins in rougher runs has no final run on this structure.", "A distortion to a lower symmetry strains the crystal by up to 0.3% and shifts atoms by up to 0.01 Å, which is averaged out in the structure that is given."], "on_the_method": {"known_error": "We have no test on magnets or on bands as narrow as its electrons' and holes', whose masses depend strongly on the functional, and whose real carriers often hop as small polarons."}}, "run_times": {"this_property": ["r²SCAN single point with band energies, 5 runs (14 atoms, 144 k-points, spin-polarised): from 34 s to 75 s (both of those: bands at 320 k-points) on 16 vCPUs, summing to 5.0 min.", "BoltzTraP2, band interpolation and Boltzmann transport (14 atoms, 9 bands, 399 irreducible k-points): 6 s on 4 vCPUs (AMD EPYC).", "Together these used 80 vCPU-minutes."]}}